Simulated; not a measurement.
{"formula": "ZnGaAlTeSe3", "space_group": "P1", "property": "Raman spectrum", "method": {"name": "harmonic modes at Γ, from force constants by displacements in r²SCAN+rVV10, and Born charges and Raman tensors by perturbation theory in r²SCAN, with Placzek's formula for a powder's areas at 532 nm and 300 K, off resonance", "program": "The DFT code, with our own scripts for the modes, their symmetries and their areas", "known_error": "In our tests on 40 insulators, half of 110 measured Raman lines were met within 1.4%, and nine in ten within 7%; the line of largest area was the one that is measured strongest in 8 of 10 crystals (whose spectra we took from memory), and no efficiency was set against a measured one."}, "notes": ["Strongest means of largest area. Widths aren't calculated, and a narrow line may stand taller.", "Only a few kinds of bond are examined in naming a mode's motion, so it may also stretch others.", "Stability away from Γ wasn't calculated.", "The values leave out spin–orbit coupling.", "The remaining notes are on the crystal's structure and ground state.", "The gap in r²SCAN+rVV10 is typically 20 to 30% too narrow, by our tests.", "With spin–orbit coupling a gap in r²SCAN+rVV10 is usually too narrow, so it needn't be nearer the real one than the gap without."], "caution": "Some of these results are doubtful; see the notes after them.", "structure": {"cell": {"a": 5.646, "b": 5.669, "c": 6.771, "alpha": 113.42, "beta": 113.74, "gamma": 91.04}, "sites": [["Zn", "1a", 0, 0, 0], ["Ga", "1a", 0.2261, 0.7413, 0.4876], ["Al", "1a", 0.4832, 0.518, 0.0021], ["Te", "1a", 0.6199, 0.1418, 0.7199], ["Se", "1a", 0.1025, 0.6117, 0.7395], ["Se", "1a", 0.3775, 0.3831, 0.257], ["Se", "1a", 0.8571, 0.8846, 0.2559]], "relaxed_in": "r²SCAN+rVV10", "starting_structure": "a calculated one from the Open Quantum Materials Database"}, "values": {"lines_allowed_by_symmetry": 18, "strongest_line_cm-1": 134, "strongest_line_percent_of_area": 47, "strongest_line_efficiency_1e-9_per_cm_per_sr": 2700, "total_efficiency_1e-9_per_cm_per_sr": 5600, "lines": [{"frequency_cm-1": 74, "symmetry": "A", "area_percent_of_strongest": 4, "kinetic_energy_and_motion": "Se 35%, Zn 28%, Te 27%"}, {"frequency_cm-1": 79, "symmetry": "A", "area_percent_of_strongest": 5, "kinetic_energy_and_motion": "Se 46%, Zn 25%, Te 16%"}, {"frequency_cm-1": 96, "symmetry": "A", "area_percent_of_strongest": 4, "kinetic_energy_and_motion": "Zn 34%, Te 29%, Se 24%"}, {"frequency_cm-1": 102, "symmetry": "A", "area_percent_of_strongest": 6, "kinetic_energy_and_motion": "Se 38%, Te 28%, Ga 18%"}, {"frequency_cm-1": 111, "symmetry": "A", "area_percent_of_strongest": 14, "kinetic_energy_and_motion": "Se 63%"}, {"frequency_cm-1": 118, "symmetry": "A", "area_percent_of_strongest": 40, "kinetic_energy_and_motion": "Se 59%, Ga 24%"}, {"frequency_cm-1": 134, "symmetry": "A", "area_percent_of_strongest": 100, "kinetic_energy_and_motion": "Se 84%"}, {"frequency_cm-1": 171, "symmetry": "A", "area_percent_of_strongest": 10, "kinetic_energy_and_motion": "Se 44%, Te 37%, Zn 19%"}, {"frequency_cm-1": 187, "symmetry": "A", "area_percent_of_strongest": 9, "kinetic_energy_and_motion": "Se 49%, Zn 40%"}, {"frequency_cm-1": 191, "symmetry": "A", "area_percent_of_strongest": 4, "kinetic_energy_and_motion": "Se 58%, Te 20%, Zn 17%"}, {"frequency_cm-1": 194, "symmetry": "A", "area_percent_of_strongest": 5, "kinetic_energy_and_motion": "Se 52%, Zn 39%"}, {"frequency_cm-1": 212, "symmetry": "A", "area_percent_of_strongest": 3, "kinetic_energy_and_motion": "Se 54%, Zn 37%"}, {"frequency_cm-1": 218, "symmetry": "A", "area_percent_of_strongest": 3, "kinetic_energy_and_motion": "Ga 49%, Se 36%"}, {"frequency_cm-1": 239, "symmetry": "A", "area_percent_of_strongest": 1, "kinetic_energy_and_motion": "Ga 56%, Se 40%; stretches Ga–Se"}, {"frequency_cm-1": 240, "symmetry": "A", "area_percent_of_strongest": "<1", "kinetic_energy_and_motion": "Ga 56%, Se 43%; stretches Ga–Se"}, {"frequency_cm-1": 325, "symmetry": "A", "area_percent_of_strongest": 2, "kinetic_energy_and_motion": "Al 85%"}, {"frequency_cm-1": 342, "symmetry": "A", "area_percent_of_strongest": "<1", "kinetic_energy_and_motion": "Al 82%, Se 16%; stretches Al–Se"}, {"frequency_cm-1": 361, "symmetry": "A", "area_percent_of_strongest": "<1", "kinetic_energy_and_motion": "Al 82%; stretches Al–Se"}], "optical_modes_by_where_symmetry_allows_them": {"Raman and infrared": "18A"}, "mean_electronic_permittivity": 6.73}, "ground_state": {"method": "r²SCAN+rVV10", "program": "dft", "energy_above_hull_meV_per_atom": 29, "magnetic_order": "none"}, "notes_on_the_results": {"notes": ["In the vibration at 134 cm⁻¹, with the largest move of an atom taken as 0.1 Å, the first-order changes of length include +0.02 Å for Al–Se (2.40 to 2.41 Å long), +0.03 Å for Ga–Se (2.42 to 2.43 Å long), +0.03 to +0.04 Å for Zn–Se (2.46 to 2.48 Å long), +0.04 Å for Ga–Te (2.60 Å long), +0.02 Å for Al–Te (2.61 Å long) and +0.03 Å for Zn–Te (2.62 Å long).", "For the three strongest lines, the sites with at least 15% of the kinetic energy are: Se2 (37%) and Se3 (34%) in the A line at 134 cm⁻¹; Se1 (42%) and Ga (24%) in the A line at 118 cm⁻¹; Se3 (34%) and Se2 (27%) in the A line at 111 cm⁻¹. An element's sites are numbered in the structure's order.", "With a least direct gap of only 2.19 eV in r²SCAN+rVV10, the Raman strengths are rough, and in our test a gap of 1.2 eV gave ZnO the wrong strongest line. They grow fast as a gap narrows, so any error in the gap shows in them, and a laser of 2.33 eV that is near the real gap, or above it, gives other strengths, by resonance.", "Polar modes are given at their transverse frequencies, with only the Raman area that is scattered within about 15 cm⁻¹ of those. Their longitudinal and oblique waves scatter at other frequencies, up to 378 cm⁻¹, and are left out of the lines, the total and the shares."]}, "run_times": {"this_property": ["r²SCAN+rVV10 finite-difference Γ-point phonons with their ground state (7 atoms, 100 k-points): 4.1 min on 16 vCPUs (Intel Xeon).", "r²SCAN DFPT permittivity and Born charges with their ground state (7 atoms, 100 k-points, further k-points of its own for the field's response): 60 s on 16 vCPUs (AMD EPYC).", "r²SCAN DFPT Raman tensors and χ⁽²⁾ with their ground state (7 atoms, 4×4×4 k-mesh, 384-point k-mesh for the density and further k-points of its own for the field's response): 12 min on 16 vCPUs (Intel Xeon).", "Together these used 4.5 vCPU-hours."]}}